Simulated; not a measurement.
{"formula": "In3AsS2", "space_group": "Immm", "property": "relaxed structure and formation energy", "method": {"name": "r²SCAN", "program": "dft", "known_error": "On compounds other than oxides and halides in our tests, it missed measured formation enthalpies by 0.06 eV per atom and volumes by 1.6% on average. Its competing phases and elements may have used any of our builds. Put on one zero, their energies agreed within 0.13 meV per atom in nine of ten, but about one magnetic run in fifty ended in another state."}, "notes": ["A learned potential took the relaxation's first steps, and DFT finished it. No distortion of lower symmetry was looked for, except any that an order of spins or orbitals brings, so the crystal may be unstable against one.", "The hull is built from a list of measured and predicted phases of these elements, in the same method. Most of those were relaxed by a learned potential and then loosely by DFT, which in a few left the potential's cell as it was.", "The states at the Fermi level are averaged over about 0.1 eV.", "A label such as In1 counts that element's sites, in the structure's order.", "Our list of phases has no other structure of this formula, so none was compared."], "values": {"formation_energy_eV_per_atom": -0.492, "energy_above_hull_meV_per_atom": 109, "cohesive_energy_eV_per_atom": 3.15, "band_gap_eV": 0.0, "states_at_fermi_level_per_eV_per_atom": 0.25, "unenhanced_sommerfeld_coefficient_mJ_per_K2_per_mol_of_atoms": 0.6, "density_g_per_cm3": 5.96, "volume_Å3_per_atom": 22.46, "magnetic_order": "none", "dimensions_of_bonding": 3, "is_polar": false, "nearest_neighbours_Å": {"In–S": 2.75, "In–As": 2.81}, "neighbours": {"In1": "2 As at 2.81 Å and 4 S at 2.93 Å", "In2": "4 S (2 at 2.75 and 2 at 2.81 Å) and 2 As at 2.81 Å [InS₄As₂ octahedron]", "As": "6 In at 2.81 Å", "S": "6 In (2 at 2.75, 2 at 2.81 and 2 at 2.93 Å)"}, "shortest_distances_of_other_pairs_Å": {"In–In": 3.97}, "lowest_mixture_of_other_formulas": [{"formula": "InS", "space_group": "P6_3/mmc", "share_of_atoms": 0.667, "formation_energy_eV_per_atom": -0.707, "structure_is_by_analogy": true}, {"formula": "InAs", "space_group": "F-43m", "share_of_atoms": 0.333, "formation_energy_eV_per_atom": -0.39, "structure_is_from": "the Materials Project"}], "energy_above_that_mixture_meV_per_atom": 109}, "structure": {"cell": {"a": 3.971, "b": 5.615, "c": 12.091}, "sites": [["In", "2a", 0, 0, 0], ["In", "4i", 0, 0, 0.3354], ["As", "2d", 0.5, 0, 0.5], ["S", "4j", 0.5, 0, 0.1785]], "relaxed_in": "r²SCAN", "before_relaxation": {"source": "a calculated one from the Alexandria database", "space_group": "Immm", "cell": {"a": 3.995, "b": 5.7, "c": 12.233}, "sites": [["In", "2a", 0, 0, 0], ["In", "4i", 0, 0, 0.3347], ["As", "2d", 0.5, 0, 0.5], ["S", "4j", 0.5, 0, 0.1816]]}}, "notes_on_the_results": {"notes": ["Through its 2 As and 4 S, each In shares edges with 12 In, and corners with 6 In (In–As/S–In 173 to 180°).", "The formation energy is relative to tetragonal In, black As (not its usual form) and orthorhombic S₈.", "The InS in the mixture lies 5 meV per atom below a measured form, which is in space group Pnnm (COD 1540925).", "No moments survive from a start with parallel spins."]}, "run_times": {"relaxation_and_ground_state": ["The learned potential PET-MAD, first guess at the structure, which DFT may not use (6 atoms): 14 s on 4 vCPUs (Intel Xeon).", "r²SCAN single point, 4 runs (6 atoms): from 6 s (243 k-points, light settings) to 16 s (648 k-points) on 4 vCPUs (AMD EPYC), summing to 45 s.", "r²SCAN relaxation (6 atoms, 320 k-points, 6 steps): 21 s on 4 vCPUs (AMD EPYC).", "r²SCAN relaxation (6 atoms, 648 k-points, 3 steps): 11 s on 16 vCPUs (AMD EPYC).", "r²SCAN single point with band energies (6 atoms, 320 k-points, bands at 249 k-points): 8 s on 16 vCPUs (AMD EPYC).", "Together these used 10 vCPU-minutes."]}}